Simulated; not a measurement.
{"formula": "Sr3MgIr8", "space_group": "R3m", "property": "Bader charges", "method": {"name": "r²SCAN, with Bader's analysis of the density", "program": "our DFT code", "known_error": "In our tests on over 100 crystals, our DFT code's and VASP's mean charges of an element differed by 0.01 e in the median, and by about 0.3 e at most, in perchlorates, where our DFT code's match a calculation with all the electrons."}, "notes": ["Sites are numbered by element in the order of the structure's list, and are given only where an element's atoms differ by 0.05 e or more.", "A Bader charge is not an oxidation state: in a salt it's usually smaller, and in an alloy it also counts how the atoms share the space.", "Our own script averages the atoms' charges, and gives any maximum of the density on a bond between two like atoms of a non-metal or metalloid to those atoms.", "Electrons between the atoms, as in an electride, count as an atom's unless the density has a maximum there.", "The values leave out spin–orbit coupling."], "caution": "The crystal's structure or ground state is in some doubt; see the notes after the results.", "values": {"mean_charges_e": {"Sr": 1.32, "Mg": 1.65, "Ir": -0.7}, "charges_of_unlike_sites_e": {"Ir1": -0.65, "Ir2": -0.66, "Ir3": -0.73, "Ir4": -0.7}, "mean_basin_volumes_Å3": {"Sr": 15.5, "Mg": 6.3, "Ir": 21.0}}, "structure": {"cell": {"a": 5.414, "c": 26.066}, "sites": [["Sr", "3a", 0, 0, 0], ["Sr", "3a", 0, 0, 0.1255], ["Sr", "3a", 0, 0, 0.4998], ["Mg", "3a", 0, 0, 0.6245], ["Ir", "3a", 0, 0, 0.3116], ["Ir", "3a", 0, 0, 0.8117], ["Ir", "9b", 0.1624, 0.8376, 0.8987], ["Ir", "9b", 0.1714, 0.8286, 0.3916]], "relaxed_in": "r²SCAN", "starting_structure": "a calculated one from the Alexandria database"}, "ground_state": {"method": "r²SCAN", "program": "our DFT code", "energy_above_hull_meV_per_atom": 89, "magnetic_order": "none"}, "notes_on_the_results": {"notes": ["The remaining notes are on the crystal's structure and ground state.", "Spin–orbit coupling takes the ground state's density of states at the Fermi level from 0.74 to 0.97 per eV per atom. So large a change may come from a sharp peak, and is then unreliable."]}, "run_times": {"this_property": ["Our DFT code, r²SCAN single point with Bader charges (12 atoms, 500 k-points): 72 s on 4 vCPUs (Intel Xeon)."]}}